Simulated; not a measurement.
{"formula": "CoO2", "space_group": "C2/m", "property": "a calculation that gave no result", "of": {"calculation": "magnetocrystalline anisotropy", "settings": {"functional": "r2SCAN", "self-consistent": false}}, "method": {"name": "magnetocrystalline anisotropy, for the crystal as relaxed in r²SCAN+U+rVV10 (U = 2.3 eV on Co)", "program": "dft"}, "notes": ["The remaining notes are on the crystal's structure and ground state.", "In our tests on oxides, the gap in r²SCAN with a U missed measured ones by 0.5 eV on average, and was about as often too wide as too narrow.", "r²SCAN+U+rVV10 can choose the wrong magnetic order, or give one to a crystal that really has none.", "With a U, an order of the d orbitals can distort a crystal far more than it really does."], "caution": "The crystal's structure or ground state is in some doubt; see the notes after the results.", "structure": {"cell": {"a": 4.896, "b": 2.781, "c": 8.855, "beta": 101.05}, "sites": [["Co", "2a", 0, 0, 0], ["Co", "2d", 0, 0.5, 0.5], ["O", "4i", 0.1302, 0, 0.3929], ["O", "4i", 0.2955, 0, 0.8929]], "relaxed_in": "r²SCAN+U+rVV10 (U = 2.3 eV on Co)", "starting_structure": "a calculated one from the Materials Project"}, "ground_state": {"method": "r²SCAN+U+rVV10", "program": "dft", "energy_above_hull_meV_per_atom": 200, "magnetic_order": "antiferromagnetic"}, "notes_on_the_results": {"notes": ["The anisotropy is not settled, since the spins' response to spin–orbit coupling comes out unstable. An unstable response may be the method's fault, or the calculated collinear order may be no minimum.", "The remaining notes are on the crystal's structure and ground state.", "The crystal's structure is within 0.1 Å of space group R-3m.", "The crystal's relaxation began in space group C2/c with 6 atoms in the primitive cell, and didn't keep that symmetry.", "Another structure of this formula, one from our own calculations in space group Pnnm, lies 85 meV per atom below the crystal.", "Another structure of this formula, in space group C2/m, lies 52 meV per atom below the crystal."]}, "run_times": {"this_calculation": ["r²SCAN single point with force-theorem magnetic anisotropy, stopped by an error, 3 runs (12 atoms, 96 k-points, spin-polarised): 94 s to 2.7 min each on 16 vCPUs (AMD EPYC), summing to 6.2 min."]}}